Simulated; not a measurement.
{"formula": "Pa6UN12", "space_group": "R-3", "property": "electric field gradients and quadrupole couplings", "method": {"name": "r²SCAN", "program": "dft", "known_error": "In our tests on 74 crystals, 83 quadrupole couplings of various elements lay typically 10% from the measured ones, and within 25% four times in five, though small ones can be far off."}, "notes": ["The gradients are for atoms at rest. Vzz is the tensor's principal value of largest size. A coupling is the size of eQVzz/h, for the isotope's tabulated quadrupole moment Q (Stone, IAEA, INDC(NDS)-0833, 2021). A site's number counts its element's sites in the structure's order. The gradients are calculated with harder PAW data than usual, which can change the gradients at elements other than Pa by about a tenth.", "Spin–orbit coupling is left out, which can move the gradients at and beside Pa and U. In our tests it moved some heavy elements' by next to nothing, and Bi's in Bi₂Se₃ by over half.", "The remaining notes are on the crystal's structure and ground state.", "Few compounds of Pa have been made, so a missing competing phase is likelier than usual.", "In our tests against measurement, r²SCAN bound U₂N₃ too strongly, by 0.12 to 0.15 eV per atom, though it had UN's formation energy right.", "The gap in r²SCAN is typically 20 to 30% too narrow, by our tests.", "With spin–orbit coupling a gap in r²SCAN is usually too narrow, so it needn't be nearer the real one than the gap without."], "caution": "Some of these results are doubtful; see the notes after them.", "structure": {"cell": {"a": 10.073, "c": 9.422}, "sites": [["Pa", "18f", 0.0473, 0.2557, 0.6554], ["U", "3a", 0, 0, 0], ["N", "18f", 0.033, 0.2248, 0.4002], ["N", "18f", 0.0396, 0.2087, 0.8952]], "relaxed_in": "r²SCAN", "starting_structure": "a calculated one from the Alexandria database"}, "values": {"sites": {"Pa": {"Vzz_1e21_V_per_m2": 28.8, "asymmetry": 0.87, "Vzz_axis": "at 68° to its shortest bond (to N)"}, "U": {"Vzz_1e21_V_per_m2": 74.3, "asymmetry": 0.0}, "N1": {"Vzz_1e21_V_per_m2": 1.15, "asymmetry": 0.76, "isotope": "14N", "quadrupole_coupling_size_MHz": 0.57, "highest_NQR_line_MHz": 0.536}, "N2": {"Vzz_1e21_V_per_m2": 1.1, "asymmetry": 0.82, "isotope": "14N", "quadrupole_coupling_size_MHz": 0.543, "highest_NQR_line_MHz": 0.518}}}, "ground_state": {"method": "r²SCAN", "program": "dft", "energy_above_hull_meV_per_atom": 0, "magnetic_order": "none"}, "notes_on_the_results": {"notes": ["Where the asymmetry is near 1, Vzz's sign and axis say little."]}, "run_times": {"this_property": ["r²SCAN single point with electric field gradients (19 atoms, 160 k-points, 800 eV cutoff): 60 s on 16 vCPUs (Intel Xeon)."]}}